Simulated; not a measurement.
{"formula": "AgBe2Cl6", "space_group": "C2/c", "property": "magnetic ground state among collinear orders", "method": {"name": "r²SCAN", "program": "dft", "known_error": "On oxides and halides that come out as metals without a U in our tests, it told rightly whether a magnet has a net moment or is an antiferromagnet in 25 of 44, and gave moments to 32 of 38 that have no magnetic order. Its competing phases and elements may have used any of our builds. Put on one zero, their energies agreed within 0.13 meV per atom in nine of ten, but about one magnetic run in fifty ended in another state."}, "notes": ["The moments are spins alone, and a site's is that within a sphere whose radius is about 0.4 of its atom's shortest bond.", "A label such as Cl1 counts that element's sites, in the structure's order.", "Without a U, r²SCAN can turn an insulating oxide or halide with moments into a metal.", "r²SCAN can give a metal moments that are too large, or that the real one lacks, and can choose the wrong order."], "caution": "Some of these results are doubtful; see the notes after them.", "structure": {"cell": {"a": 11.966, "b": 11.049, "c": 6.089, "beta": 104.66}, "sites": [["Ag", "4e", 0, 0.1212, 0.25], ["Be", "8f", 0.1975, 0.4215, 0.2879], ["Cl", "8f", 0.1236, 0.0793, 0.643], ["Cl", "8f", 0.1374, 0.2688, 0.1261], ["Cl", "8f", 0.1428, 0.4339, 0.5772]], "relaxed_in": "r²SCAN", "starting_structure": "a calculated one from the Alexandria database"}, "values": {"magnetic_order": "ferromagnetic", "kind_of_order_is_decided_in_this_method": false, "net_moment_μB_per_formula_unit": 1.0, "magnetisation_T": 0.06, "site_moments_μB": {"Ag": 0.34, "Cl1": 0.12, "Cl2": 0.09}, "spin_polarisation_at_fermi_level_percent": -98, "whole_band_gap_of_the_insulating_spin_eV": 5.21, "list_of_orders": [{"order": "parallel spins", "energy_meV_per_magnetic_atom": 0}, {"order": "spins opposed in none of the Ag–Ag pairs at 4.06 Å and half at 6.63 Å", "energy_meV_per_magnetic_atom": 2.8}, {"order": "spins opposed in none of the Ag–Ag pairs at 4.06 Å and all at 6.63 Å", "energy_meV_per_magnetic_atom": 9.2}, {"order": "spins opposed in 1/4 of the Ag–Ag pairs at 4.06 Å and 1/4 at 6.63 Å", "energy_meV_per_magnetic_atom": 14.2}, {"order": "spins opposed in all of the Ag–Ag pairs at 4.06 Å and none at 6.63 Å", "energy_meV_per_magnetic_atom": 40}]}, "ground_state": {"method": "r²SCAN", "program": "dft", "energy_above_hull_meV_per_atom": 67}, "notes_on_the_results": {"notes": ["A second start reached a lower form with another magnetic state, so the kind of order isn't decided.", "By their coarse meshes of k-points, the list's energies can be several meV off.", "The polarisation is averaged over about 0.1 eV, and is negative since it favours the minority spin.", "Started from a learned potential's guess instead, DFT relaxes the crystal into another form, with space group C2/c and 21.32 Å³ per atom, which is 8 meV per atom lower, and which the energy above the hull doesn't count. That form is antiferromagnetic, with moments of up to 0.35 μB within atomic spheres.", "This is the lowest state found from 11 collinear starts. The list's distances and energies, per Ag, are from rougher runs with fewer k-points, on the structure relaxed from parallel spins. With the full k-points, and relaxed only where that promised a gain, the best other state lies 4.7 meV per Ag higher. The list leaves out further states, from +28 up.", "It is a half-metal, with its gap in the majority spin."]}}